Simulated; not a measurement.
{"formula": "TiNb2Pd", "space_group": "P4mm", "property": "electric field gradients and quadrupole couplings", "method": {"name": "r²SCAN", "program": "our DFT code", "known_error": "In our tests on 74 crystals, 83 quadrupole couplings of various elements lay typically 10% from the measured ones, and within 25% four times in five, though small ones can be far off."}, "notes": ["The gradients are for atoms at rest. Vzz is the tensor's principal value of largest size. A coupling is the size of eQVzz/h, for the isotope's tabulated quadrupole moment Q (Stone, IAEA, INDC(NDS)-0833, 2021). A site's number counts its element's sites in the structure's order.", "The gradient at Pd is what is left of large parts that cancel. In our repeats of gradients over 0.3 × 10²¹ V/m² that passed our other checks, our DFT code's and VASP's sizes differed by over a quarter at 3 of 36 sites of Pd and 12 of 55 of Pt."], "caution": "Some of these results are doubtful; see the notes after them.", "values": {"sites": {"Ti": {"Vzz_1e21_V_per_m2": 1.03, "asymmetry": 0.0, "isotope": "49Ti", "quadrupole_coupling_size_MHz": 6.16, "highest_NQR_line_MHz": 1.32}, "Nb1": {"Vzz_1e21_V_per_m2": 3.78, "asymmetry": 0.0, "Vzz_axis": "along c (towards a neighbouring Ti)", "isotope": "93Nb", "quadrupole_coupling_size_MHz": 29.2, "highest_NQR_line_MHz": 4.87}, "Nb2": {"Vzz_1e21_V_per_m2": 8.8, "asymmetry": 0.0, "Vzz_axis": "along c", "isotope": "93Nb", "quadrupole_coupling_size_MHz": 68.1, "highest_NQR_line_MHz": 11.4}, "Pd": {"Vzz_1e21_V_per_m2": -8.6, "asymmetry": 0.0, "isotope": "105Pd", "quadrupole_coupling_size_MHz": 137, "highest_NQR_line_MHz": 41.2}}}, "structure": {"cell": {"a": 3.263, "c": 6.34}, "sites": [["Ti", "1a", 0, 0, 0], ["Nb", "1a", 0, 0, 0.4898], ["Nb", "1b", 0.5, 0.5, 0.2459], ["Pd", "1b", 0.5, 0.5, 0.7535]], "relaxed_in": "r²SCAN", "starting_structure": "a calculated one from the Alexandria database"}, "ground_state": {"method": "r²SCAN", "program": "our DFT code", "energy_above_hull_meV_per_atom": 63, "magnetic_order": "none"}, "notes_on_the_results": {"notes": ["By Löwdin's projections, Nb1's d orbitals hold 4.28 electrons, and dxy + dx²−y² − (dxz + dyz)/2 − dz² is +0.07, with z along the axis of Vzz; Nb2's d orbitals hold 4.52 electrons, and dxy + dx²−y² − (dxz + dyz)/2 − dz² is +0.01, with z along the axis of Vzz. These counts move charge from anions to cations, so they compare only between sites with like neighbours, and to about 0.03 electron. A positive imbalance makes Vzz more positive, but uneven p orbitals, which aren't counted, often outweigh it.", "At Ti and Pd, a coarser mesh of k-points may change the gradient by up to a quarter, or by 0.04 × 10²¹ V/m² where it is small."]}, "run_times": {"this_property": ["Our DFT code, r²SCAN single point with electric field gradients (4 atoms, 14,976 k-points): 33 s on 16 vCPUs (Intel Xeon).", "Our DFT code, r²SCAN single point with electric field gradients (4 atoms, 5,776 k-points): 49 s on 4 vCPUs (Intel Xeon).", "Our DFT code, r²SCAN single point (4 atoms, 3,150 k-points): 35 s on 4 vCPUs (Intel Xeon).", "Together these used 14 vCPU-minutes."]}}